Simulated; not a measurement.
{"series": "AlN with 8 Mg on cation sites and 8 X on cation sites, in a cell of 48 formula units, as a film at -3% strain", "what_changes": "the element X", "about": "These values are gathered from the members' own records, and the series may have further members that aren't given here. A pair of members is compared in the methods that have both. The methods disagree on it if two put it in opposite orders, each by more than any stated margin, and it's otherwise too close to tell if one is within that margin. Signs are counted likewise. A percentage is null where the mean size is within the margin. Agreement between methods doesn't show that they're right.", "quantities": [{"quantity": "the wurtzite phase's gap, in eV", "methods_and_checks": ["DFT, from structures that the learned potential PET-MAD proposed. Each semilocal functional has its own relaxations, and any other method is a single point on those of r²SCAN+rVV10. A film is a bulk cell, strained from its own composition's stress-free wurtzite phase. The gap counts a defect's level. The nearest checks against measurements follow. The HSE06 gap, against AlScN, AlBN, AlYN and ZnMgO films: 12% off on 13 values (mark 10%); the changes are 39% off; 7 of 8 go the right way. This missed our marks."], "members": [{"member": "Ti", "r²SCAN+rVV10": 1.7, "r²SCAN": 1.71, "PBEsol": 1.44, "LDA": 1.42, "HSE06": 2.6}, {"member": "Zr", "r²SCAN+rVV10": 2.41, "r²SCAN": 2.42, "PBEsol": 2.04, "LDA": 2.03, "HSE06": 3.17}, {"member": "Hf", "r²SCAN+rVV10": 2.53, "r²SCAN": 2.55, "PBEsol": 2.12, "LDA": 2.11, "HSE06": 3.29}, {"member": "Si", "r²SCAN+rVV10": 3.64, "r²SCAN": 3.65, "PBEsol": 2.95, "LDA": 3.17, "HSE06": 4.46}], "agreement": {"margin": 0.03, "all methods": {"on_each_member's_sign": {"agree": 4, "disagree": 0}, "on_each_pair's_order": {"agree": 6, "disagree": 0}}, "r²SCAN against r²SCAN+rVV10": {"on_each_member's_sign": {"agree": 4, "disagree": 0}, "on_each_pair's_order": {"agree": 6, "disagree": 0}, "mean_difference": 0.0125, "mean_absolute_difference_as_percent_of_the_mean_size": 0.5, "mean_absolute_difference_in_changes_between_members_as_percent_of_their_mean_size": 0.5}, "PBEsol against r²SCAN+rVV10": {"on_each_member's_sign": {"agree": 4, "disagree": 0}, "on_each_pair's_order": {"agree": 6, "disagree": 0}, "mean_difference": -0.432, "mean_absolute_difference_as_percent_of_the_mean_size": 16.8, "mean_absolute_difference_in_changes_between_members_as_percent_of_their_mean_size": 22.4}, "LDA against r²SCAN+rVV10": {"on_each_member's_sign": {"agree": 4, "disagree": 0}, "on_each_pair's_order": {"agree": 6, "disagree": 0}, "mean_difference": -0.388, "mean_absolute_difference_as_percent_of_the_mean_size": 15.1, "mean_absolute_difference_in_changes_between_members_as_percent_of_their_mean_size": 10.3}, "HSE06 against r²SCAN+rVV10": {"on_each_member's_sign": {"agree": 4, "disagree": 0}, "on_each_pair's_order": {"agree": 6, "disagree": 0}, "mean_difference": 0.81, "mean_absolute_difference_as_percent_of_the_mean_size": 31.5, "mean_absolute_difference_in_changes_between_members_as_percent_of_their_mean_size": 8.1}}}, {"quantity": "the barrier to uniform reversal by the layered hexagonal structure, in meV per formula unit", "methods_and_checks": ["DFT, from structures that the learned potential PET-MAD proposed. Each semilocal functional has its own relaxations, and any other method is a single point on those of r²SCAN+rVV10. A film is a bulk cell, strained from its own composition's stress-free wurtzite phase. A barrier is its top over the starting state, so it leaves out the larger climb from any lower structure on the way. Barriers have no measured values. The nearest checks against measurements follow, for r²SCAN+rVV10. The steepest slope of a uniform reversal's energy against its polarisation, in stress-free cells, against alloy films' coercive fields: 4.0 times as large on 9 values (mark 50%). This missed our marks. In clamped AlScN it's 6 times. Films switch by nuclei and moving walls. That slope's relative changes, against those of coercive fields: the changes are 39% off; 12 of 14 go the right way. This met our marks."], "members": [{"member": "Ti", "r²SCAN+rVV10": 499.5, "r²SCAN": 503.5, "PBEsol": 460.6, "LDA": 465.2, "HSE06": 495.0}, {"member": "Zr", "r²SCAN+rVV10": 476.4, "r²SCAN": 478.6, "PBEsol": 436.0, "LDA": 442.8, "HSE06": 466.3}, {"member": "Hf", "r²SCAN+rVV10": 484.6, "r²SCAN": 488.0, "PBEsol": 447.2, "LDA": 454.1, "HSE06": 482.6}, {"member": "Si", "r²SCAN+rVV10": 646.4, "r²SCAN": 639.8, "PBEsol": 615.0, "LDA": 633.6, "HSE06": 643.0}], "agreement": {"margin": 2.0, "all methods": {"on_each_member's_sign": {"agree": 4, "disagree": 0}, "on_each_pair's_order": {"agree": 6, "disagree": 0}}, "r²SCAN against r²SCAN+rVV10": {"on_each_member's_sign": {"agree": 4, "disagree": 0}, "on_each_pair's_order": {"agree": 6, "disagree": 0}, "mean_difference": 0.75, "mean_absolute_difference_as_percent_of_the_mean_size": 0.8, "mean_absolute_difference_in_changes_between_members_as_percent_of_their_mean_size": 6.3}, "PBEsol against r²SCAN+rVV10": {"on_each_member's_sign": {"agree": 4, "disagree": 0}, "on_each_pair's_order": {"agree": 6, "disagree": 0}, "mean_difference": -37.0, "mean_absolute_difference_as_percent_of_the_mean_size": 7.0, "mean_absolute_difference_in_changes_between_members_as_percent_of_their_mean_size": 5.4}, "LDA against r²SCAN+rVV10": {"on_each_member's_sign": {"agree": 4, "disagree": 0}, "on_each_pair's_order": {"agree": 6, "disagree": 0}, "mean_difference": -27.8, "mean_absolute_difference_as_percent_of_the_mean_size": 5.3, "mean_absolute_difference_in_changes_between_members_as_percent_of_their_mean_size": 12.9}, "HSE06 against r²SCAN+rVV10": {"on_each_member's_sign": {"agree": 4, "disagree": 0}, "on_each_pair's_order": {"agree": 6, "disagree": 0}, "mean_difference": -5.0, "mean_absolute_difference_as_percent_of_the_mean_size": 0.9, "mean_absolute_difference_in_changes_between_members_as_percent_of_their_mean_size": 4.8}}}, {"quantity": "the barrier on the lowest free path found, in meV per formula unit", "methods_and_checks": ["DFT, from structures that the learned potential PET-MAD proposed. Each semilocal functional has its own relaxations, and any other method is a single point on those of r²SCAN+rVV10. A film is a bulk cell, strained from its own composition's stress-free wurtzite phase. A barrier is its top over the starting state, so it leaves out the larger climb from any lower structure on the way. On a free path the rows of atoms needn't reverse in step, so its barrier depends on the cell's size. The main method is r²SCAN+rVV10. The other methods have only the saddle that is highest in the main one. Barriers have no measured values. The nearest checks against measurements follow, for r²SCAN+rVV10. The steepest slope of a uniform reversal's energy against its polarisation, in stress-free cells, against alloy films' coercive fields: 4.0 times as large on 9 values (mark 50%). This missed our marks. In clamped AlScN it's 6 times. Films switch by nuclei and moving walls. That slope's relative changes, against those of coercive fields: the changes are 39% off; 12 of 14 go the right way. This met our marks."], "members": [{"member": "Ti", "r²SCAN+rVV10": 83.6, "r²SCAN": 80.3, "PBEsol": 80.0, "LDA": 83.0, "HSE06": 79.2}, {"member": "Zr", "r²SCAN+rVV10": 67.4, "r²SCAN": 65.2, "PBEsol": 65.2, "LDA": 66.8, "HSE06": 65.6}, {"member": "Hf", "r²SCAN+rVV10": 68.3, "r²SCAN": 66.3, "PBEsol": 66.1, "LDA": 67.6, "HSE06": 66.2}, {"member": "Si", "r²SCAN+rVV10": 89.3, "r²SCAN": 85.5, "PBEsol": 88.0, "LDA": 91.5, "HSE06": 87.3}], "agreement": {"margin": 2.0, "all methods": {"on_each_member's_sign": {"agree": 4, "disagree": 0}, "on_each_pair's_order": {"agree": 5, "disagree": 0, "too_close_to_tell": 1}}, "r²SCAN against r²SCAN+rVV10": {"on_each_member's_sign": {"agree": 4, "disagree": 0}, "on_each_pair's_order": {"agree": 5, "disagree": 0, "too_close_to_tell": 1}, "mean_difference": -2.82, "mean_absolute_difference_as_percent_of_the_mean_size": 3.7, "mean_absolute_difference_in_changes_between_members_as_percent_of_their_mean_size": 8.0}, "PBEsol against r²SCAN+rVV10": {"on_each_member's_sign": {"agree": 4, "disagree": 0}, "on_each_pair's_order": {"agree": 5, "disagree": 0, "too_close_to_tell": 1}, "mean_difference": -2.32, "mean_absolute_difference_as_percent_of_the_mean_size": 3.0, "mean_absolute_difference_in_changes_between_members_as_percent_of_their_mean_size": 8.5}, "LDA against r²SCAN+rVV10": {"on_each_member's_sign": {"agree": 4, "disagree": 0}, "on_each_pair's_order": {"agree": 5, "disagree": 0, "too_close_to_tell": 1}, "mean_difference": 0.075, "mean_absolute_difference_as_percent_of_the_mean_size": 1.3, "mean_absolute_difference_in_changes_between_members_as_percent_of_their_mean_size": 10.7}, "HSE06 against r²SCAN+rVV10": {"on_each_member's_sign": {"agree": 4, "disagree": 0}, "on_each_pair's_order": {"agree": 5, "disagree": 0, "too_close_to_tell": 1}, "mean_difference": -2.57, "mean_absolute_difference_as_percent_of_the_mean_size": 3.3, "mean_absolute_difference_in_changes_between_members_as_percent_of_their_mean_size": 9.8}}}, {"quantity": "the polarisation that reverses by the layered hexagonal structure, in μC/cm²", "methods_and_checks": ["DFT, from structures that the learned potential PET-MAD proposed. Each semilocal functional has its own relaxations, and any other method is a single point on those of r²SCAN+rVV10. A film is a bulk cell, strained from its own composition's stress-free wurtzite phase. The nearest checks against measurements follow, for r²SCAN+rVV10. The polarisation, against the remanent one of AlScN, AlBN, AlYN, AlGdN, GaScN and ZnMgO films: 7% off on 15 values (mark 10%); the changes are 37% off; 6 of 6 go the right way. This met our marks."], "members": [{"member": "Ti", "r²SCAN+rVV10": 140.3, "r²SCAN": 139.9, "PBEsol": 139.6, "LDA": 141.8}, {"member": "Zr", "r²SCAN+rVV10": 132.7, "r²SCAN": 132.5, "PBEsol": 131.9, "LDA": 133.7}, {"member": "Hf", "r²SCAN+rVV10": 134.1, "r²SCAN": 133.8, "PBEsol": 133.4, "LDA": 135.4}, {"member": "Si", "r²SCAN+rVV10": 149.2, "r²SCAN": 148.7, "PBEsol": 148.5, "LDA": 151.1}], "agreement": {"margin": 0.3, "all methods": {"on_each_member's_sign": {"agree": 4, "disagree": 0}, "on_each_pair's_order": {"agree": 6, "disagree": 0}}, "r²SCAN against r²SCAN+rVV10": {"on_each_member's_sign": {"agree": 4, "disagree": 0}, "on_each_pair's_order": {"agree": 6, "disagree": 0}, "mean_difference": -0.35, "mean_absolute_difference_as_percent_of_the_mean_size": 0.3, "mean_absolute_difference_in_changes_between_members_as_percent_of_their_mean_size": 1.8}, "PBEsol against r²SCAN+rVV10": {"on_each_member's_sign": {"agree": 4, "disagree": 0}, "on_each_pair's_order": {"agree": 6, "disagree": 0}, "mean_difference": -0.725, "mean_absolute_difference_as_percent_of_the_mean_size": 0.5, "mean_absolute_difference_in_changes_between_members_as_percent_of_their_mean_size": 0.5}, "LDA against r²SCAN+rVV10": {"on_each_member's_sign": {"agree": 4, "disagree": 0}, "on_each_pair's_order": {"agree": 6, "disagree": 0}, "mean_difference": 1.43, "mean_absolute_difference_as_percent_of_the_mean_size": 1.0, "mean_absolute_difference_in_changes_between_members_as_percent_of_their_mean_size": 5.2}}}]}